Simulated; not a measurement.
{"formula": "PuSnCl5", "space_group": "P2_1/m", "property": "relaxed structure and formation energy", "method": {"name": "r²SCAN+rVV10", "program": "dft", "known_error": "On compounds of Pa to Cm in our tests, with or without rVV10, it missed over 50 measured formation enthalpies by 0.07 to 0.08 eV per atom and 147 volumes by 2.2% on average."}, "notes": ["A learned potential took the relaxation's first steps, and DFT finished it. No distortion of lower symmetry was looked for, except any that an order of spins or orbitals brings, so the crystal may be unstable against one.", "The values with spin–orbit coupling rest on a further run, with no atom moved and the spins started along c. All the others leave it out. With Pa to Cm we haven't tested the coupling's effect on the formation energy against measurement, and it can differ much between functionals and between programs.", "The hull is built from a list of measured and predicted phases of these elements, in the same method. Most of those were relaxed by a learned potential and then loosely by DFT, which in a few left the potential's cell as it was.", "In our tests the cohesive energies of Th to Cm missed by up to 1 eV per atom.", "The density takes Pu's mass number as 244.", "A label such as Cl1 counts that element's sites, in the structure's order.", "Our list of phases has no other structure of this formula, so none was compared.", "A partly filled 5f shell has several states in r²SCAN, and a calculation can end in one that is up to 0.1 eV per atom above the lowest, with another gap and another ranking of the magnetic orders.", "The moments on plutonium are the spins alone, without the orbital moment, which opposes the spin and is usually as large or larger. The real moments on plutonium, and their order, may be quite different, or they may vanish. With five 5f electrons plutonium's real moment is about 1 μB at most, and with six it is zero, so a larger spin here doesn't mean a larger real moment.", "Plutonium has no stable isotope, so this crystal is radioactive.", "With spin–orbit coupling a gap in r²SCAN+rVV10 is usually too narrow, so it needn't be nearer the real one than the gap without.", "r²SCAN+rVV10 can choose the wrong magnetic order, or give one to a crystal that really has none."], "caution": "Some of these results are doubtful; see the notes after them.", "values": {"formation_energy_eV_per_atom": -1.883, "energy_above_hull_meV_per_atom": 76, "cohesive_energy_eV_per_atom": 3.84, "band_gap_eV": 0.82, "gap_is_direct": false, "least_direct_gap_eV": 0.87, "density_g_per_cm3": 4.69, "volume_Å3_per_atom": 27.3, "magnetic_order": "ferromagnetic", "kind_of_order_is_decided_in_this_method": false, "net_moment_μB_per_formula_unit": 5.0, "formation_energy_with_spin_orbit_eV_per_atom": -1.861, "band_gap_with_spin_orbit_eV": 0.69, "dimensions_of_bonding": 2, "is_polar": false, "nearest_neighbours_Å": {"Pu–Cl": 2.7, "Sn–Cl": 2.72}, "neighbours": {"Pu": "7 Cl at 2.70 to 2.86 Å", "Sn": "7 Cl at 2.72 to 3.16 Å [1 more Cl at 3.41 Å]", "Cl1": "2 Pu at 2.75 Å (102° apart)", "Cl2 and Cl3": "1 Pu at 2.70 to 2.76 Å and 2 Sn at 2.98 to 3.16 Å", "Cl4": "3 Sn (1 at 2.72 and 2 at 2.85 Å)", "Cl5": "3 Pu (2 at 2.84 and 1 at 2.86 Å)"}, "lowest_mixture_of_other_formulas": [{"formula": "PuCl3", "space_group": "P6_3/m", "share_of_atoms": 0.571, "formation_energy_eV_per_atom": -2.514, "structure_is_from": "the Materials Project"}, {"formula": "SnCl2", "space_group": "Pnma", "share_of_atoms": 0.429, "formation_energy_eV_per_atom": -1.218, "structure_is_from": "the Materials Project"}], "energy_above_that_mixture_meV_per_atom": 76}, "structure": {"cell": {"a": 7.194, "b": 4.28, "c": 12.416, "beta": 88.66}, "sites": [["Pu", "2e", 0.0647, 0.25, 0.1567], ["Sn", "2e", 0.5704, 0.25, 0.6454], ["Cl", "2e", 0.1502, 0.25, 0.7785], ["Cl", "2e", 0.143, 0.25, 0.3734], ["Cl", "2e", 0.4396, 0.25, 0.1675], ["Cl", "2e", 0.6519, 0.25, 0.4303], ["Cl", "2e", 0.8186, 0.25, 0.9791]], "relaxed_in": "r²SCAN+rVV10", "before_relaxation": {"source": "a calculated one from the Alexandria database", "space_group": "P2_1/m", "cell": {"a": 7.682, "b": 4.254, "c": 13.233, "beta": 93.21}, "sites": [["Pu", "2e", 0.0774, 0.25, 0.1469], ["Sn", "2e", 0.5858, 0.25, 0.6376], ["Cl", "2e", 0.1106, 0.25, 0.7907], ["Cl", "2e", 0.1516, 0.25, 0.3599], ["Cl", "2e", 0.4254, 0.25, 0.1779], ["Cl", "2e", 0.647, 0.25, 0.4366], ["Cl", "2e", 0.8213, 0.25, 0.9807]]}}, "notes_on_the_results": {"notes": ["Through its 7 Cl, Pu shares edges with 4 Pu and 2 Sn. Through its 7 Cl, Sn shares faces with 2 Sn, and edges with 2 Pu and 2 Sn.", "The strongest bonds, judged by their lengths, form layers, and the shortest contact between those is Sn–Cl at 3.41 Å.", "The formation energy is relative to distorted δ-Pu (not its usual form, antiferromagnetic in r²SCAN+rVV10, unlike the real metal), grey Sn and Cl₂ molecules.", "The magnetic order is undecided, since the lowest states are too close to rank with confidence.", "The band gap is indirect, from Γ to a point near k = (0.5, 0.46, 0.5). Both edges of the gap belong to the majority spin. The least direct gap within one spin lies at a point near k = (0.5, 0.46, 0.5). r²SCAN puts the filled 5f levels of plutonium too high and the empty ones too low, so the real gap may be much wider than r²SCAN's, as it was by 1.5 to 2 eV in our tests of three dioxides. Here k is in the reciprocal axes of the conventional cell."]}, "run_times": {"relaxation_and_ground_state": ["The learned potential PET-OMat, first guess at the structure, which DFT may not use (14 atoms): 13 s on 4 vCPUs (AMD EPYC).", "r²SCAN+rVV10 single point, 3 runs (14 atoms, spin-polarised): from 68 s to 4.7 min (both of those: 30 k-points, light settings) on 4 vCPUs (Intel Xeon), summing to 9.5 min.", "r²SCAN+rVV10 single point, 22 runs (spin-polarised): from 22 s (14 atoms, 32 k-points, light settings) to 5.2 min (28 atoms, 24 k-points, light settings) on 16 vCPUs (Intel Xeon), summing to 30 min.", "r²SCAN+rVV10 relaxation, 5 runs (spin-polarised): from 1.9 min (14 atoms, 135 k-points, 2 steps) to 14 min (14 atoms, 48 k-points, 17 steps) on 16 vCPUs (Intel Xeon), summing to 28 min.", "r²SCAN+rVV10 single point with band energies, 4 runs (14 atoms, spin-polarised): from 42 s (112 k-points, bands at 27 k-points) to 2.2 min (112 k-points, bands at 133 k-points) on 16 vCPUs, summing to 5.4 min.", "r²SCAN+rVV10+SOC single point with band energies, 2 runs (14 atoms, 30 k-points): 4.8 min (bands at 19 k-points) and 15 min (with a search for the band edges over many further k-points) on 16 vCPUs (Intel Xeon).", "Together these used 23 vCPU-hours."]}}